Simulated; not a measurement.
{"material": "amorphous SiO₂/largely crystalline HfO₂ with an oxide layer of Be", "family": "dipole layers between amorphous silica and largely crystalline hafnia", "design": {"dopant": "Be", "codopant": null, "share": 50}, "added_cations_1e14_per_cm2": {"Be": 7.26}, "method": "Learned potentials made this structure. NEP89 quenched the two films, and PET-MAD relaxed them, and then, with every mass set to 25 u, melted the middle of the stack at 5000 K, held it at 3200 K for 4.5 ps, cooled it to 1400 K in 9 ps and then to 100 K, and relaxed it. r²SCAN at 500 eV (PAW, Γ point, dipole correction) then relaxed it for up to 12 steps, towards 0.12 eV/Å. Atoms tagged 0 stayed where the potentials put them, and those tagged 2 moved as one body. The undoped stacks' and crystalline oxides' values were calculated beforehand in the DFT code, with the same PAW files. A threshold shift is the vacuum step of a blank, which is the same stack with a layer of HfO₂, less this stack's.", "check_against_measurements": "This method missed its check: for six elements, differences between mean shifts were 0.32 V off, where 0.25 was allowed and predicting no change gives 0.44. That supports a large change's direction, and not its size. The other quantities are unchecked. No measured shift was compared for Be.", "limits": "There is no silicon channel, gate metal or fixed charge, and the layer was put at the interface by hand. The potentials have no explicit long-range electrostatics. PET-MAD's energies favour large dipoles more than r²SCAN's do, so it probably exaggerates differences between layers. The slab's free faces can set its gap. The melt's height is fixed by an assumed volume for each oxide, which the added thickness mostly repeats.", "note": "This is one small glass. Its step scatters from glass to glass by 0.6 to 1.2 V, depending on the layer, so only the mean of many is a prediction. A state's shares are as the DFT code divides it among the atoms, and another division would give other shares.", "zero_of_the_shifts": "The blank only adds HfO₂ to HfO₂, which should shift nothing, yet its vacuum step lies 0.26 ± 0.05 V from that of the stack with no layer, for an unknown cause. So the zero of these shifts is unsure by about that much, and those from the blank were mostly more negative than the measured ones.", "threshold_shift_of_all_cells_V": {"mean": 0.151, "standard_error": 0.078, "cells": 127, "mean_from_the_stack_with_no_layer": 0.411}, "r2SCAN": {"vacuum_step_hafnia_less_silica_eV": -2.434, "slab_gap_eV": 3.406, "highest_filled_state_shares": {"O": 0.94, "Si": 0.03, "Hf": 0.0, "Be": 0.03}, "lowest_empty_state_shares": {"O": 0.44, "Si": 0.0, "Hf": 0.55, "Be": 0.01}, "threshold_shift_V": 1.082, "largest_force_left_eV_per_angstrom": 0.11, "dopants": {"Be": {"effective_coordination_number": 3.0, "oxygen_bond_angstrom": 1.582, "share_of_its_oxygens_on_Si": 0.43, "share_of_its_oxygens_on_Hf": 0.67}}, "Si_O_Si_bridges": 39, "oxygens_on_one_Si": 18, "O_O_bonds": 0}, "structure_from_the_learned_potentials": {"cell_angstrom": [10.5, 10.5, 27.0], "elements": "O O O O Si O O Si O Si O Si O O O O O Si Si O O Si Si Si O Si O O O Si O O O Si Si O O O Si O Si O O Si O Si O O Si O O O O O Si O O O O O O Si O Si Si O O O Si O O Si O O Hf O O O O O Hf O Hf Hf O O O Hf Hf O Hf Hf O O Hf Hf O O O O O O O O O Hf O O Hf Hf O O O O O O O Hf O O O Hf Hf Hf O Hf Hf O O O Hf O O O Hf O O O Hf O Hf O Hf O O Be Be O O Be Be O Be O O O Be Be Be O", "tags": "1110101011001110101010100111111101010000011100000000000110011100111100011122121222121121222221111111221212212122121121211121112222122112211121221111111111111111", "positions_angstrom": [[2.361, 5.745, 11.337], [7.94, 8.399, 9.394], [0.525, 0.154, 12.15], [5.884, 2.443, 5.297], [4.02, 1.335, 10.438], [0.564, 1.267, 5.212], [4.395, 7.641, 12.772], [8.22, 1.629, 8.097], [8.509, 6.014, 9.429], [2.86, 6.077, 9.888], [4.979, 0.571, 7.062], [3.121, 4.092, 7.48], [7.497, 10.118, 11.378], [0.848, 9.446, 9.774], [0.042, 8.277, 13.743], [8.508, 2.124, 5.057], [7.601, 3.874, 14.16], [9.2, 8.319, 5.674], [1.682, 8.508, 8.762], [8.0, 7.351, 5.068], [5.356, 0.68, 9.761], [5.835, 0.018, 8.315], [10.028, 6.776, 13.467], [1.862, 1.843, 8.574], [3.276, 1.653, 5.428], [4.398, 8.03, 8.718], [8.377, 1.825, 9.669], [3.228, 4.884, 8.886], [7.83, 4.541, 11.582], [8.26, 3.368, 12.631], [6.882, 7.08, 11.401], [1.679, 6.987, 9.29], [7.012, 6.582, 7.345], [8.184, 6.049, 11.04], [3.934, 6.487, 5.967], [3.2, 9.082, 8.906], [9.583, 1.3, 7.294], [5.411, 6.386, 5.272], [4.66, 1.943, 6.247], [0.157, 7.94, 5.025], [6.974, 6.236, 5.744], [2.901, 0.316, 11.049], [3.289, 2.064, 9.238], [6.306, 3.038, 14.822], [1.915, 0.639, 7.482], [9.534, 1.0, 5.69], [1.792, 3.168, 7.612], [2.84, 7.321, 5.107], [8.152, 7.243, 8.305], [7.395, 0.229, 7.909], [2.162, 9.77, 5.222], [4.149, 7.168, 7.408], [7.429, 4.682, 5.426], [3.195, 5.057, 6.192], [1.643, 8.293, 5.604], [5.119, 3.006, 13.78], [4.314, 6.974, 9.992], [9.048, 9.944, 5.423], [7.467, 2.858, 7.339], [0.855, 5.783, 13.757], [4.748, 5.194, 12.315], [4.421, 9.077, 13.677], [4.41, 3.12, 7.336], [1.981, 0.748, 5.837], [4.259, 3.644, 12.61], [0.873, 1.513, 9.805], [5.684, 8.926, 8.51], [4.382, 2.551, 11.443], [7.337, 3.072, 5.731], [9.196, 7.953, 7.277], [1.437, 8.235, 7.201], [1.263, 0.212, 10.742], [5.472, 0.601, 17.558], [9.714, 7.813, 16.749], [2.338, 0.472, 21.547], [0.586, 6.871, 21.971], [5.784, 3.745, 16.15], [2.342, 9.719, 19.963], [5.406, 10.177, 13.063], [5.839, 9.726, 19.96], [9.338, 0.474, 21.545], [5.839, 7.199, 20.16], [9.633, 9.667, 17.801], [5.838, 0.476, 21.544], [4.001, 5.613, 17.806], [8.835, 6.314, 14.522], [5.838, 1.949, 20.154], [2.923, 6.067, 13.222], [7.59, 8.313, 20.443], [7.589, 4.431, 21.916], [5.838, 5.726, 21.548], [0.59, 3.059, 20.445], [4.09, 4.43, 21.92], [8.034, 5.348, 16.656], [0.841, 3.602, 14.254], [2.378, 4.466, 17.792], [4.048, 3.04, 18.282], [2.194, 7.815, 16.73], [9.839, 3.411, 12.949], [7.533, 9.105, 15.173], [0.589, 4.429, 21.916], [9.339, 7.194, 20.15], [9.439, 6.597, 11.952], [7.592, 6.873, 21.97], [8.891, 0.775, 16.85], [7.59, 3.063, 20.442], [2.339, 7.192, 20.157], [4.781, 8.725, 15.233], [4.088, 8.311, 20.447], [9.485, 4.387, 17.759], [7.589, 9.681, 21.918], [0.587, 9.678, 21.914], [7.642, 3.554, 18.361], [2.339, 1.942, 20.156], [2.885, 0.956, 17.091], [6.101, 6.763, 17.032], [4.087, 6.872, 21.975], [6.033, 4.799, 17.747], [9.34, 1.945, 20.156], [9.866, 3.919, 15.728], [0.665, 5.696, 17.696], [2.227, 9.603, 17.797], [4.088, 3.062, 20.445], [0.982, 1.625, 16.715], [4.177, 8.822, 18.254], [0.99, 10.014, 14.006], [2.338, 5.722, 21.549], [5.838, 4.477, 19.962], [4.088, 1.622, 21.971], [4.09, 9.68, 21.92], [4.132, 7.279, 16.487], [7.588, 1.623, 21.969], [9.336, 9.722, 19.96], [0.565, 3.122, 18.248], [7.09, 0.138, 16.321], [9.34, 4.471, 19.959], [0.589, 1.62, 21.974], [0.801, 10.041, 16.135], [7.876, 7.468, 16.185], [3.615, 6.068, 15.055], [9.338, 5.725, 21.543], [0.86, 1.594, 14.614], [0.59, 8.308, 20.442], [2.341, 4.471, 19.964], [2.744, 3.923, 13.242], [5.361, 9.852, 18.457], [7.439, 8.696, 10.748], [7.592, 9.011, 17.885], [1.969, 3.462, 16.104], [6.681, 0.234, 12.515], [4.218, 1.633, 17.59], [0.676, 8.388, 18.461], [5.37, 6.692, 11.844], [2.835, 9.513, 13.736], [6.78, 1.538, 15.027], [0.654, 0.452, 18.371], [8.612, 4.831, 15.185], [0.697, 7.256, 17.268], [7.98, 1.08, 10.909], [7.617, 1.906, 12.262]]}, "structure_after_r2SCAN": {"cell_angstrom": [10.5, 10.5, 27.0], "elements": "O O O O Si O O Si O Si O Si O O O O O Si Si O O Si Si Si O Si O O O Si O O O Si Si O O O Si O Si O O Si O Si O O Si O O O O O Si O O O O O O Si O Si Si O O O Si O O Si O O Hf O O O O O Hf O Hf Hf O O O Hf Hf O Hf Hf O O Hf Hf O O O O O O O O O Hf O O Hf Hf O O O O O O O Hf O O O Hf Hf Hf O Hf Hf O O O Hf O O O Hf O O O Hf O Hf O Hf O O Be Be O O Be Be O Be O O O Be Be Be O", "tags": "1110101011001110101010100111111101010000011100000000000110011100111100011122121222121121222221111111221212212122121121211121112222122112211121221111111111111111", "positions_angstrom": [[2.552, 5.706, 11.345], [7.906, 8.368, 9.398], [0.604, 0.042, 12.143], [5.884, 2.443, 5.297], [4.056, 1.284, 10.419], [0.564, 1.267, 5.212], [4.703, 7.491, 12.725], [8.22, 1.629, 8.097], [8.634, 6.006, 9.375], [2.973, 6.084, 9.874], [4.979, 0.571, 7.062], [3.121, 4.092, 7.48], [7.691, 10.04, 11.393], [0.869, 9.424, 9.746], [0.343, 8.075, 13.647], [8.508, 2.124, 5.057], [7.984, 3.708, 14.103], [9.2, 8.319, 5.674], [1.728, 8.49, 8.75], [8.0, 7.351, 5.068], [5.375, 0.608, 9.767], [5.835, 0.018, 8.315], [10.359, 6.573, 13.358], [1.862, 1.843, 8.574], [3.276, 1.653, 5.428], [4.44, 8.04, 8.692], [8.418, 1.808, 9.665], [3.268, 4.868, 8.885], [8.123, 4.425, 11.53], [8.59, 3.243, 12.544], [7.156, 6.953, 11.464], [1.756, 6.986, 9.332], [7.012, 6.582, 7.345], [8.434, 5.946, 10.994], [3.934, 6.487, 5.967], [3.236, 9.088, 8.898], [9.583, 1.3, 7.294], [5.411, 6.386, 5.272], [4.66, 1.943, 6.247], [0.157, 7.94, 5.025], [6.974, 6.236, 5.744], [2.927, 0.292, 11.05], [3.289, 2.057, 9.268], [6.699, 2.834, 14.712], [1.915, 0.639, 7.482], [9.534, 1.0, 5.69], [1.792, 3.168, 7.612], [2.84, 7.321, 5.107], [8.152, 7.243, 8.305], [7.395, 0.229, 7.909], [2.162, 9.77, 5.222], [4.149, 7.168, 7.408], [7.429, 4.682, 5.426], [3.195, 5.057, 6.192], [1.643, 8.293, 5.604], [5.465, 2.919, 13.728], [4.402, 6.978, 9.942], [9.048, 9.944, 5.423], [7.467, 2.858, 7.339], [1.169, 5.6, 13.711], [5.026, 5.066, 12.228], [4.707, 8.92, 13.615], [4.41, 3.12, 7.336], [1.981, 0.748, 5.837], [4.562, 3.53, 12.569], [0.886, 1.492, 9.818], [5.715, 8.922, 8.434], [4.584, 2.418, 11.434], [7.337, 3.072, 5.731], [9.196, 7.953, 7.277], [1.437, 8.235, 7.201], [1.297, 0.173, 10.714], [5.995, 0.307, 17.432], [10.213, 7.544, 16.61], [2.895, 0.151, 21.387], [1.142, 6.55, 21.812], [6.265, 3.483, 16.1], [2.898, 9.398, 19.803], [5.62, 10.091, 13.041], [6.396, 9.405, 19.8], [9.894, 0.152, 21.385], [6.395, 6.878, 20.0], [10.176, 9.408, 17.638], [6.395, 0.155, 21.384], [4.558, 5.324, 17.696], [9.172, 6.096, 14.409], [6.395, 1.628, 19.994], [3.21, 5.958, 13.178], [8.146, 7.992, 20.283], [8.146, 4.11, 21.756], [6.394, 5.404, 21.388], [1.146, 2.737, 20.285], [4.646, 4.109, 21.76], [8.535, 5.153, 16.634], [1.197, 3.368, 14.126], [2.938, 4.165, 17.627], [4.501, 2.694, 18.13], [2.688, 7.521, 16.592], [10.179, 3.242, 12.819], [7.983, 8.918, 15.029], [1.145, 4.107, 21.757], [9.896, 6.873, 19.991], [9.754, 6.432, 11.85], [8.148, 6.552, 21.81], [9.42, 0.543, 16.711], [8.146, 2.742, 20.283], [2.895, 6.87, 19.997], [5.117, 8.511, 15.138], [4.644, 7.99, 20.287], [10.03, 4.129, 17.623], [8.145, 9.36, 21.758], [1.144, 9.357, 21.754], [8.193, 3.257, 18.212], [2.895, 1.62, 19.996], [3.421, 0.631, 16.888], [6.588, 6.532, 16.819], [4.643, 6.55, 21.815], [6.62, 4.582, 17.629], [9.896, 1.624, 19.996], [10.281, 3.73, 15.59], [1.204, 5.415, 17.563], [2.77, 9.303, 17.641], [4.644, 2.741, 20.285], [1.519, 1.345, 16.586], [4.724, 8.514, 18.104], [1.268, 9.813, 13.892], [2.894, 5.401, 21.389], [6.394, 4.156, 19.802], [4.644, 1.3, 21.811], [4.646, 9.359, 21.76], [4.614, 6.978, 16.334], [8.144, 1.302, 21.809], [9.892, 9.401, 19.8], [1.101, 2.83, 18.099], [7.614, -0.046, 16.178], [9.896, 4.15, 19.799], [1.145, 1.299, 21.815], [1.259, 9.767, 16.012], [8.35, 7.277, 16.042], [4.041, 5.744, 14.952], [9.895, 5.403, 21.383], [1.204, 1.372, 14.518], [1.146, 7.987, 20.282], [2.897, 4.149, 19.804], [3.048, 3.796, 13.168], [5.95, 9.512, 18.282], [7.589, 8.618, 10.8], [8.095, 8.771, 17.72], [2.424, 3.195, 15.943], [6.91, 0.17, 12.537], [4.736, 1.311, 17.418], [1.2, 8.104, 18.309], [5.687, 6.528, 11.906], [3.102, 9.279, 13.638], [7.16, 1.315, 14.867], [1.212, 0.164, 18.238], [9.02, 4.631, 15.113], [1.204, 6.974, 17.13], [8.133, 0.987, 10.881], [7.867, 1.816, 12.241]]}, "run_times": ["melt and quench of 2 cells with the learned potential PET-MAD, 64 runs (160 atoms): 2,552 to 5,423 s each on 4 vCPUs (AMD EPYC, Intel Xeon).", "r²SCAN relaxation, 127 runs (160 atoms): 100 to 763 s each on 16 vCPUs (AMD EPYC, Intel Xeon).", "HSE06 single point, 4 runs (160 atoms): 381 to 795 s each on 16 vCPUs (AMD EPYC, Intel Xeon)."]}